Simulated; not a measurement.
{"material": "amorphous Hf₄₉Y₄₀La₁₁ oxide", "family": "amorphous high-κ oxides", "design": {"base": "Hf", "second": "Y", "second_percent": 40, "third": "La", "third_percent": 11, "fourth": null, "fourth_percent": 0, "nitrogen": 0}, "nominal_atomic_percent": {"Hf": 17.85, "La": 4.01, "O": 63.57, "Y": 14.57}, "method": "The learned potential PET-MAD-S 1.6 cooled 6 melts of about 98 atoms (starting temperature 4400 to 4500 K) at 97 to 99 K/ps, with its pressure corrected to DFT's, to 45% of their starting temperature, and then to 300 K in a few ps. r²SCAN+rVV10 then relaxed each glass's atoms and volume at 0 K. Springs kept the hot anions from pairing. So fast a quench leaves more disorder than a real glass has, and the composition may really crystallise or unmix. VASP then calculated the cells in r²SCAN+rVV10 at one k-point, without spin. A cell counts as relaxed if no force is over 0.15 eV/Å. A learned potential proposes how the ions follow a strain or a field, and directions in which it slides are pinned. That can leave one cell's modulus a fifth too high. The moduli are Voigt's averages, an upper bound. Neighbours are counted within 1.32 times the cation's usual distance to its three nearest anions, and their means are over the cations. The mean bond length averages each kind of bond's median. The formation energy is from the elements' crystals and molecules, whose runs had their own cutoff and k-meshes, with no correction. The electrons' responses are plain r²SCAN's. The spectrum is of independent electrons on a finer mesh, with the empty bands raised by HSE06's shift. Tauc's line is fitted where α is 30,000 to 200,000 per cm, and no gap is given where it ends well below the cells' lowest transitions. The index is at 633 nm, from ε∞ in a finite field, with that spectrum's dispersion.", "check_against_measurements": {"summary": "Against measurements on dense films and bulk glasses of oxides and oxynitrides, this method's mean error, and its root-mean-square error in a change, were: density 1% low and 5% (45 cases); Young's modulus 18% low and 21% (29 cases); index 1% high and 3% (34 cases); dielectric constant κ 3% low and 37% (76 cases); Tauc gap 13% low and 23% (31 cases, and 1 with no value). Over amorphous materials of all sorts, they were 1% high and 2% for 50 bond lengths, and 1% high and 13% for 53 coordination numbers. No formation energy or thermal conductivity was compared.", "properties": {"density": {"bar": "met", "least_change_taken_as_resolved": "12%"}, "Young's modulus": {"bar": "missed, with an error in a change of 21% (23% among films), against a bar of 11% and 64% for predicting no change", "least_change_taken_as_resolved": "26%"}, "refractive index": {"bar": "missed, with an error in a change of 4.1% among films, against a bar of 3.5% and 19% for predicting no change", "least_change_taken_as_resolved": "7%"}, "dielectric constant κ": {"bar": "missed, with an error in a change of 37% (45% among films), against a bar of 15% and 90% for predicting no change", "least_change_taken_as_resolved": "57%"}, "Tauc gap": {"bar": "missed, with an error in a change of 23%, against a bar of 9% and 39% for predicting no change", "least_change_taken_as_resolved": "26%"}, "mean bond length": {"bar": "missed, with an error in a change of 2.7% among films, against a bar of 2% and 22% for predicting no change", "least_change_taken_as_resolved": "4%"}, "mean coordination number": {"bar": "missed, with an error in a change of 13% (15% among films), against a bar of 10% and 69% for predicting no change", "least_change_taken_as_resolved": "17%"}}}, "density_g_per_cm3": {"mean": 7.431, "standard_error": 0.051, "cells": 6}, "youngs_modulus_gpa": {"mean": 126.407, "standard_error": 5.471, "cells": 6}, "refractive_index": {"mean": 2.05, "standard_error": 0.004, "cells": 4}, "static_dielectric_constant": {"mean": 19.572, "standard_error": 0.258, "cells": 4}, "tauc_gap_ev": {"mean": 5.562, "standard_error": 0.009, "cells": 4}, "mean_coordination": {"mean": 6.441, "standard_error": 0.044, "cells": 6}, "mean_bond_length_angstrom": {"mean": 2.238, "standard_error": 0.005, "cells": 6}, "formation_energy_ev_per_atom": {"mean": -3.799, "standard_error": 0.008, "cells": 6}, "reuss_lower_bound_on_youngs_modulus_gpa": 114.131, "neighbours": {"Hf": {"O": {"number": 6.048, "median_distance_angstrom": 2.095}}, "La": {"O": {"number": 7.609, "median_distance_angstrom": 2.529}}, "O": {"Hf": {"number": 1.707, "median_distance_angstrom": 2.095}, "La": {"number": 0.47, "median_distance_angstrom": 2.529}, "Y": {"number": 1.511, "median_distance_angstrom": 2.309}}, "Y": {"O": {"number": 6.612, "median_distance_angstrom": 2.309}}}, "spectrum": {"note": "Near and below the gap it includes the defect states that so fast a quench leaves.", "photon_energy_ev": [4.6, 5.1, 5.6, 6.1, 6.6, 7.1, 7.6, 8.1, 8.6], "epsilon_2": [0.0, 0.0, 0.043, 0.427, 1.521, 3.102, 4.313, 5.049, 5.286]}, "notes_on_the_results": {"remarks": ["HSE06's highest filled and lowest empty levels at Γ, which may be a defect's, lie 5.32, 5.24, 5.26, 5.43 eV apart in the cells. It puts the six levels on each side of the gap 1.11 eV further apart, on average, than r²SCAN does.", "Tauc's line is fitted to the cells' mean r²SCAN spectrum of independent electrons, raised by that much, where α is 30,000 to 200,000 cm⁻¹. α first reaches 10,000 cm⁻¹ at 5.75 eV and 100,000 cm⁻¹ at 6.35 eV.", "The cells' own indices are 2.060, 2.053, 2.043, 2.043, and those cells' mean density is 7.475 g/cm³."]}, "run_times": ["melt and quench on the learned potential PET-MAD-S 1.6 (with VASP's single points, to correct its pressure), 6 runs (96 to 99 atoms): 5,797 to 10,311 s each on 4 vCPUs (AMD EPYC).", "r²SCAN+rVV10 relaxation in VASP, 6 runs (96 to 99 atoms): 263 to 1,252 s each on 16 vCPUs (AMD EPYC, Intel Xeon).", "r²SCAN response to a field in VASP, 4 runs (96 to 99 atoms): 1,562 to 2,295 s each on 16 vCPUs (AMD EPYC, Intel Xeon).", "r²SCAN+rVV10 force constants in VASP, 4 runs (96 to 99 atoms): 520 to 931 s each on 16 vCPUs (AMD EPYC, Intel Xeon).", "r²SCAN+rVV10 elastic constants in VASP, 6 runs (96 to 99 atoms): 943 to 2,938 s each on 16 vCPUs (AMD EPYC, Intel Xeon).", "HSE06 levels in VASP, 4 runs (96 to 99 atoms): 229 to 458 s each on 16 vCPUs (AMD EPYC, Intel Xeon).", "r²SCAN optical spectrum in VASP, 4 runs (96 to 99 atoms): 640 to 1,844 s each on 16 vCPUs (AMD EPYC, Intel Xeon)."]}